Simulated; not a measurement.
{"formula": "SrY2Zn6", "space_group": "P6/mmm", "property": "Bader charges", "method": {"name": "r²SCAN, with Bader's analysis of the density", "program": "our DFT code", "known_error": "In our tests on over 100 crystals, our DFT code's and VASP's mean charges of an element differed by 0.01 e in the median, and by about 0.3 e at most, in perchlorates, where our DFT code's match a calculation with all the electrons."}, "notes": ["A Bader charge is not an oxidation state: in a salt it's usually smaller, and in an alloy it also counts how the atoms share the space.", "Our own script averages the atoms' charges, and gives any maximum of the density on a bond between two like atoms of a non-metal or metalloid to those atoms.", "Electrons between the atoms, as in an electride, count as an atom's unless the density has a maximum there."], "values": {"mean_charges_e": {"Sr": 1.3, "Y": 1.64, "Zn": -0.76}, "mean_basin_volumes_Å3": {"Sr": 18.5, "Y": 17.2, "Zn": 23.0}}, "structure": {"cell": {"a": 7.748, "c": 3.674}, "sites": [["Sr", "1a", 0, 0, 0], ["Y", "2c", "1/3", "2/3", 0], ["Zn", "6k", 0.339, 0, 0.5]], "relaxed_in": "r²SCAN", "starting_structure": "a calculated one from the Alexandria database"}, "ground_state": {"method": "r²SCAN", "program": "our DFT code", "energy_above_hull_meV_per_atom": 65, "magnetic_order": "none"}, "run_times": {"this_property": ["Our DFT code, r²SCAN single point with Bader charges (9 atoms, 686 k-points): 21 s on 4 vCPUs (AMD EPYC)."]}}